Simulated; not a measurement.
{"formula": "CdZn4Se5", "space_group": "R3m", "property": "lattice thermal conductivity", "of": {"temperature_K": 300}, "method": {"name": "the phonons' Boltzmann equation with three-phonon, four-phonon and isotope scattering, and wave-like tunnelling between branches, on forces from r²SCAN", "program": "The DFT code, phono3py 4.13 and FourPhonon 1.3, with our own scripts for the force constants", "known_error": "In our test of r²SCAN near 300 K on 44 crystals that are bonded in three dimensions, it lay typically 13% above single crystals' measured values and 50% above polycrystals', and one in ten was off by a factor of 2."}, "notes": ["Cd and Zn are ordered here on sites with like surroundings, over which a real sample may mix them at random. The conductivity is the ordered model's. Scattering by disorder is left out, so the disordered alloy's may be several times lower, above all where it mixes unlike masses.", "The conductivity is a mean over directions, for the perfect lattice as it is at 0 K, whether or not that survives to this temperature.", "The force constants were fitted to the forces in 142 randomly displaced supercells, with Born charges found by perturbation theory with r²SCAN.", "The strongest bonds set the cubic forces' share, which says little of a loosely held atom.", "The carriers' medians are weighted by the heat that each mode carries, and that of the free path needn't be the product of the other two. These medians follow whichever modes still carry the heat, so more scattering can raise them.", "Branches are counted from the lowest at each wavevector.", "The phonons' mesh has 867 wavevectors, and a listed mode's share of the heat is that of all its equivalent wavevectors together. The modes nearest Γ also stand for the longer waves that the mesh misses, so their shares, and those of the lowest frequencies, depend on the mesh. The four-phonon rates are sampled at random, so the lifetime and share of a mode that is scattered mostly that way can be far off.", "Tunnelling between branches is in the conductivity, and is left out of the shares of the heat and of the medians.", "The grains' walls are taken to scatter every phonon. The values by axis within one grain have the bulk crystal's tunnelling.", "An element's sites are numbered in the order in which the structure lists them.", "Wavevectors q are in the reciprocal axes of the conventional cell.", "The remaining notes are on the crystal's structure and ground state.", "The gap in r²SCAN is typically 20 to 30% too narrow, by our tests."], "caution": "The crystal's structure or ground state is in some doubt; see the notes after the results.", "structure": {"cell": {"a": 4.061, "c": 50.14}, "sites": [["Cd", "3a", 0, 0, 0], ["Zn", "3a", 0, 0, 0.1979], ["Zn", "3a", 0, 0, 0.4018], ["Zn", "3a", 0, 0, 0.5958], ["Zn", "3a", 0, 0, 0.7998], ["Se", "3a", 0, 0, 0.0526], ["Se", "3a", 0, 0, 0.2468], ["Se", "3a", 0, 0, 0.4507], ["Se", "3a", 0, 0, 0.6445], ["Se", "3a", 0, 0, 0.8487]], "relaxed_in": "r²SCAN", "starting_structure": "a calculated one from the Alexandria database"}, "values": {"conductivity_W_per_m_K": 7.3, "conductivity_by_axis_W_per_m_K": {"a": 8.2, "b": 8.2, "c": 5.5}, "isotopically_pure_conductivity_W_per_m_K": 7.6, "conductivity_in_100_nm_grains_W_per_m_K": 4.0, "conductivity_by_axis_within_one_100_nm_grain_W_per_m_K": {"a": 4.9, "b": 4.9, "c": 2.1}, "frequency_below_which_heat_is_carried_in_100_nm_grains_cm-1": {"50%": 62, "90%": 117}, "percent_of_heat_by_the_lowest_three_branches_in_100_nm_grains": 28, "lattice_thermal_diffusivity_mm2_per_s": 4.4, "isochoric_heat_capacity_MJ_per_m3_K": 1.65, "heat_carriers": {"median_free_path_nm": 69, "median_speed_km_per_s": 2.1, "median_lifetime_ps": 32, "percent_of_heat_capacity_that_carries_half_the_heat": 1.2}, "frequency_below_which_heat_is_carried_cm-1": {"50%": 39, "90%": 93}, "percent_of_heat_by_frequency_cm-1": {"0 to 20": 14, "20 to 40": 36, "40 to 60": 15, "60 to 80": 18, "80 to 100": 8, "100 to 120": 4, "120 to 140": 2, "over 140": 3}, "percent_of_heat_by_branch": {"1": 18, "2": 16, "3": 10, "4": 6, "5": 13, "6": 4, "7 to 30": 33}, "modes_that_carry_the_most_heat": [{"branch": 3, "at": "q = (1/17, 0, 0)", "equivalent_wavevectors": 6, "frequency_cm-1": 25, "speed_km_per_s": 4.3, "lifetime_ps": 97, "percent_of_heat": 4.7}, {"branch": 1, "at": "q = (1/17, 0, 0)", "equivalent_wavevectors": 6, "frequency_cm-1": 11, "speed_km_per_s": 2.1, "lifetime_ps": 360, "percent_of_heat": 4.4}, {"branch": 2, "at": "q = (1/17, 0, 0)", "equivalent_wavevectors": 6, "frequency_cm-1": 13, "speed_km_per_s": 2.3, "lifetime_ps": 240, "percent_of_heat": 3.3}, {"branch": 5, "at": "q = (1/17, 0, 1)", "equivalent_wavevectors": 6, "frequency_cm-1": 35, "speed_km_per_s": 3.7, "lifetime_ps": 83, "percent_of_heat": 3.2}, {"branch": 5, "at": "q = (0, 1/17, 1)", "equivalent_wavevectors": 6, "frequency_cm-1": 36, "speed_km_per_s": 3.8, "lifetime_ps": 72, "percent_of_heat": 2.9}, {"branch": 5, "at": "q = (0, 0, 1)", "equivalent_wavevectors": 2, "frequency_cm-1": 31, "speed_km_per_s": 4.6, "lifetime_ps": 96, "percent_of_heat": 2.6}, {"branch": 1, "at": "q = (1/17, 0, 1)", "equivalent_wavevectors": 6, "frequency_cm-1": 19, "speed_km_per_s": 2.2, "lifetime_ps": 150, "percent_of_heat": 2.1}, {"branch": 2, "at": "q = (1/17, 1/17, 1)", "equivalent_wavevectors": 12, "frequency_cm-1": 26, "speed_km_per_s": 2.1, "lifetime_ps": 99, "percent_of_heat": 1.9}], "heat_capacity_weighted_anharmonic_linewidth_percent_of_frequency": 1.4, "cubic_forces_at_classical_thermal_displacements_percent_of_harmonic": 22, "four_phonon_percent_of_heat_carrying_phonons_scattering": 18, "tunnelling_percent_of_conductivity": 2}, "ground_state": {"method": "r²SCAN", "program": "dft", "energy_above_hull_meV_per_atom": 17, "magnetic_order": "none"}, "notes_on_the_results": {"notes": ["The conductivity would be 25% higher without four-phonon scattering, and 2% lower in the relaxation-time approximation.", "Our own correction for the longest sound waves, which phono3py's mesh samples poorly, gives 12% of the conductivity.", "Tunnelling isn't calculated again for the mean values without four-phonon scattering, with one isotope of each element and in grains, but is held at 0.13 W/(m K).", "By the fitted force constants, the lowest optical mode at Γ is 31 cm⁻¹, moving the atoms mostly perpendicular to c, with 43% of its kinetic energy on Se (22% on Se4 and 11% on Se3), 37% on Cd and 20% on Zn; and the lowest mode of the waves that double the cell, at q = (0, 0, 3/2), is 17 cm⁻¹, moving the atoms mostly perpendicular to c, with 52% of its kinetic energy on Se (17% on Se5 and 15% on Se2) and 40% on Zn (14% on Zn1 and 12% on Zn3). Under 40 cm⁻¹ the fit can be off by tens of cm⁻¹, and can hide a weak instability.", "A separate calculation of its harmonic spectrum, by frozen waves, found no imaginary mode at its own wavevectors.", "The remaining notes are on the crystal's structure and ground state.", "Another structure of this formula, one from the Materials Project in space group I-4m2, lies 8 meV per atom below the crystal."]}, "run_times": {"this_property": ["Drawing of randomly displaced supercells: 1 s on 4 vCPUs (AMD EPYC).", "r²SCAN single point, 114 runs: from 18 s (30 atoms, 8 k-points) to 57 s (50 atoms, 4 k-points) on 4 vCPUs (AMD EPYC), summing to 67 min.", "r²SCAN single point, 32 runs: from 11 s (40 atoms, 8 k-points) to 1.8 min (50 atoms, 24 k-points) on 16 vCPUs (AMD EPYC), summing to 12 min.", "r²SCAN DFPT permittivity and Born charges with their ground state (10 atoms, 121 k-points, further k-points of its own for the field's response): 62 s on 16 vCPUs (AMD EPYC).", "phono3py and FourPhonon, phonon Boltzmann transport with three-phonon scattering and randomly sampled four-phonon processes, after a fit of force constants to given forces (10 atoms, 867 three-phonon q-points): 4.4 min on 16 vCPUs (Intel Xeon).", "Together these used 9.0 vCPU-hours."]}}